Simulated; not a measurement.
{"formula": "CsHgRhF6", "space_group": "P312", "property": "electric field gradients and quadrupole couplings", "method": {"name": "r²SCAN", "program": "dft", "known_error": "These runs use's own PAW data, which differ from the ground state's."}, "notes": ["The gradients are for atoms at rest. Vzz is the tensor's principal value of largest size. A coupling is the size of eQVzz/h, for the isotope's tabulated quadrupole moment Q (Stone, IAEA, INDC(NDS)-0833, 2021).", "Spin–orbit coupling is left out, which can move the gradients at and beside Hg. In our tests it moved some heavy elements' by next to nothing, and Bi's in Bi₂Se₃ by over half.", "We haven't compared a gradient at Hg with measurement, so the known error doesn't cover it.", "The remaining notes are on the crystal's structure and ground state.", "In our tests on compounds of Rh, Ir, Pd, Pt or Au with oxygen or a halogen, the gap in r²SCAN was typically 30 to 50% narrower than HSE06's, which may itself be too wide.", "With spin–orbit coupling a gap in r²SCAN is usually too narrow, so it needn't be nearer the real one than the gap without."], "values": {"sites": {"Cs": {"Vzz_1e21_V_per_m2": -8.45, "asymmetry": 0.0, "isotope": "133Cs", "quadrupole_coupling_size_MHz": 0.7, "highest_NQR_line_MHz": 0.15}, "Hg": {"Vzz_1e21_V_per_m2": 16.3, "asymmetry": 0.0, "Vzz_axis": "along c", "isotope": "201Hg", "quadrupole_coupling_size_MHz": 152, "highest_NQR_line_MHz": 76.2}, "Rh": {"Vzz_1e21_V_per_m2": -1.83, "asymmetry": 0.0}, "F": {"Vzz_1e21_V_per_m2": 12.5, "asymmetry": 0.78}}}, "structure": {"cell": {"a": 5.84, "c": 6.281}, "sites": [["Cs", "1a", 0, 0, 0], ["Hg", "1d", "1/3", "2/3", 0.5], ["Rh", "1f", "2/3", "1/3", 0.5], ["F", "6l", 0.3909, 0.0448, 0.674]], "relaxed_in": "r²SCAN", "starting_structure": "a calculated one from the Alexandria database"}, "ground_state": {"method": "r²SCAN", "program": "dft", "energy_above_hull_meV_per_atom": 6, "magnetic_order": "none"}, "run_times": {"this_property": ["r²SCAN single point with electric field gradients (9 atoms, 294 k-points): 25 s on 4 vCPUs (Intel Xeon)."]}}